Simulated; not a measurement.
{"formula": "C2H8Co2O8P2", "space_group": "P2_1/c", "property": "refractive index and optical absorption", "method": {"name": "r²SCAN+rVV10 by independent particles, moved to HSE06's gap, without excitons, local fields, phonons or spin–orbit coupling", "program": "dft", "known_error": "We have no test on magnets, and in our tests on 54 other crystals with direct gaps over 1.2 eV, it missed the refractive index measured below the gap by 3% on average."}, "notes": ["The onsets share the error of HSE06's gap. In our tests on 44 magnetic insulators of 3d metals, HSE06 missed the measured gap, mostly an edge of absorption, by 0.7 eV on average, and was usually too wide.", "The remaining notes are on the crystal's structure and ground state.", "Without a U, the gap in r²SCAN+rVV10 of a compound with moments on an open d shell can be several times too narrow.", "r²SCAN+rVV10 can choose the wrong magnetic order, or give one to a crystal that really has none."], "caution": "Some of these results are doubtful; see the notes after them.", "structure": {"cell": {"a": 5.633, "b": 4.733, "c": 15.357, "beta": 101.92}, "sites": [["Co", "4e", 0.2417, 0.1046, 0.2337], ["H", "4e", 0.0474, 0.5324, 0.1391], ["H", "4e", 0.233, 0.5532, 0.5054], ["H", "4e", 0.3234, 0.5343, 0.1392], ["H", "4e", 0.3515, 0.2759, 0.9818], ["C", "4e", 0.3734, 0.0475, 0.9762], ["P", "4e", 0.3108, 0.5356, 0.3597], ["O", "4e", 0.0682, 0.1125, 0.8166], ["O", "4e", 0.1829, 0.09, 0.6337], ["O", "4e", 0.3059, 0.6481, 0.8469], ["O", "4e", 0.4943, 0.6138, 0.6829]], "relaxed_in": "r²SCAN+rVV10", "starting_structure": "a measured one from the Crystallography Open Database"}, "values": {"refractive_index_at_long_wavelengths": 1.61, "electronic_permittivity": 2.61, "refractive_index_at_589_nm": 1.63, "refractive_index_at_589_nm_by_polarisation": {"along c": 1.61, "perpendicular to the bc plane": 1.64, "along b": 1.64}, "birefringence_at_long_wavelengths": 0.029, "birefringence_at_589_nm": 0.03, "abbe_number": 75, "onset_of_direct_absorption_at_1_per_μm_eV": 4.92, "onset_above_band_gap_eV": 0.2, "onset_of_direct_absorption_at_10_per_μm_eV": 5.86, "direct_absorption_at_589_nm_per_μm": 0, "efficiency_of_an_ideal_solar_cell_0.5_μm_thick_by_direct_absorption_percent": 0.0}, "ground_state": {"method": "r²SCAN+rVV10", "program": "dft", "energy_above_hull_meV_per_atom": 43, "magnetic_order": "antiferromagnetic"}, "notes_on_the_results": {"notes": ["Every transition is moved up by 3.01 eV, which makes the least direct gap 4.72 eV, as in HSE06. That is also its band gap.", "The transition across r²SCAN+rVV10's least direct gap, at Γ, is forbidden or nearly so: its Kane energy 2|p|²/m is under 0.01 eV. No transition at that point up to 3.0 eV higher has a mean Kane energy of 1 eV.", "Some polarisation reaches 1 per μm at 4.86 eV, but from 5.04 to 5.79 eV none does, and only at 5.85 eV do they all. The first polarisation lies at 3° from a and the last perpendicular to the ab plane, 88° apart. In between, the strongest absorption falls back to 0.00 per μm, at 5.22 eV.", "Up to 12 eV, the mean ε₂, smoothed, has peaks of 0.40 at 6.0 eV, 0.48 at 7.3 eV and 1.1 at 9.4 eV.", "The shift exceeds the gap that it corrects, so the strength of the absorption near the edge is uncertain. Where that absorption is strong, the index is uncertain too, even at long wavelengths. In a magnet one shift for all transitions is crude, and those within an ion's own shell, which colour many such crystals, are missing.", "A weaker band lies below the main absorption, and the onset at 1 per μm may be either's."]}, "run_times": {"this_property": ["HSE06 single point with band energies (44 atoms, 18 k-points, bands at 10 k-points, spin-polarised): 2.6 min on 16 vCPUs (AMD EPYC).", "r²SCAN+rVV10 single point with independent-particle optics, 2 runs (44 atoms, 100 k-points, spin-polarised): 2.9 min (1 k-point for the optics, 77 empty bands) and 41 min (121 empty bands) on 16 vCPUs (AMD EPYC).", "Together these used 12 vCPU-hours."]}}